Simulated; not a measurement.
{"step": "Mo(OH)Cl4* → MoOCl4* + H*", "face": "Mo₃Si(110)", "about": "Part of a network of reactions for the thermal atomic layer deposition of Mo3Si on itself. The slab was cut from the crystal at rev-vdW-DF2's lattice (a = 4.891 Å), and is 6.7 Å thick, with its lowest 44% of atoms held and Si outermost. In rev-vdW-DF2 it had the lowest surface energy of 15 endings of 5 low-index faces that aren't polar, each in its smallest cell, at chemical potentials midway between those of the film's equilibria with its two neighbouring solids. In rev-vdW-DF2's tests of this slab with Cl, CO and an adatom, a finer k-mesh than the energies' moved an energy of adsorption by up to 0.008 eV (0.5%), a wider cell (where the site was the same) by 0.005 eV (0.3%), and more held layers by 0.05 eV (3.1%), where the percentages are of those energies' mean size.", "method": "Plane-wave PAW DFT in our DFT code. rev-vdW-DF2 made the structures and vibrations, from starts that learned potentials proposed, and r²SCAN+rVV10, optB88-vdW and RPBE are single points on those structures. optB88-vdW is close kin to rev-vdW-DF2, so their agreement shows little, and RPBE has no dispersion, so it binds large fragments too weakly. A star marks what is adsorbed. Each fragment is alone in its cell on a clean face, where a film that grows is crowded and rough. Energies are electronic, with no zero-point energy unless they say so. The slab is Mo48Si24, with its lowest 32 atoms held, in a cell of 1.35 nm² by 25 Å, with a dipole correction. Its k-mesh is 2×2 shifted for structures and 3×3 shifted for energies, which are extrapolated from a Gaussian smearing of 0.2 eV. Each energy had a search for lower electronic states. rev-vdW-DF2's also tested for a magnet, and the other methods have spin only where it found one. Wavenumbers are with the slab held still, so by the reduced mass the stretch of a bond to one of its atoms is too low, by up to about half where that atom is much the lighter. Reactants and products are each at their lowest found, and apart, from runs that aren't among those timed here. For a metal complex that any cycle doses, a whole silane, H2, O2, O3 and N2O, that is only among the forms in which it lands from the gas. Atoms count as bonded within 1.22 times the sum of their covalent radii plus 0.1 Å, and hollows of different stacking aren't told apart.", "search": "The learned potential PET-MAD began 18 scans and 40 guesses with the bonds half made, and refined the lowest, which it also tried at 24 other places. Another learned potential climbed from 32 copies of the lowest tops. DFT tried 3 of the lowest paths, and a lower one may exist. Moves between sites and conformers are taken to be faster than the step. One calculator jumped between all these structures, which is the likely cause of any warning on its trajectory's energy.", "known_errors": ["Against 15 barriers of small molecules on Ru, Rh, Ir and NiAl, derived from measurements (three are those of functionals that match molecular beams, one of them RPBE), the mean absolute error was 0.41 eV (46% of the mean size) in rev-vdW-DF2, 0.50 (55%) in r²SCAN+rVV10, 0.35 (39%) in optB88-vdW and 0.16 (18%) in RPBE. On average rev-vdW-DF2 put the 7 from the gas 0.56 eV (77%) too low, the 5 splittings on the surface 0.29 eV (31%) too low and the 3 recombinations 0.28 eV (22%) too high. In rev-vdW-DF2, 29 differences between them of over 0.2 eV (0.87 on average) were 58% off, and 86% had the right sign. So rev-vdW-DF2 missed our pass mark (0.2 eV and 25%, with differences under 50% off and 85% right in sign). RPBE met it. Trends between faces are barely tested. No measured case had a halogen, a precursor or a large ligand, or was on Mo or a silicide.", "In all 26 whole reactions that were checked against tabulated enthalpies (of metal halides, carbonyls and RuO₄), all four methods put the way from the gaseous precursor to the film too far uphill, by a mean 1.6 to 1.9 eV a molecule (47% to 57% of the mean size). Their spread doesn't show this error, and how it's shared among the steps is unknown.", "A random 162 steps were searched again on PET-MAD alone, about three times as hard and from another seed. In rev-vdW-DF2 its top was over 0.1 eV lower (about 14% of a typical barrier) in 24, and that much higher in 11. Only 10 of the lower ones were converged saddles that lead to the products, and those were at most 0.5 eV lower.", "As a test of the program alone, VASP made r²SCAN+rVV10 single points on the same structures for 1099 steps of smaller fragments without spin. Its barriers differed from our DFT code's by a mean 0.004 eV (0.6% of their mean size), and by at most 0.03."], "outcome": "The top is a saddle that was converged on DFT's forces, with a negative curvature along its mode. DFT relaxations from its two sides gave the structures before and after it. Those could stop at 0.05 eV/Å, so either may be a shelf and no true minimum.", "top_above_the_reactants_eV": {"rev-vdW-DF2": 1.0, "r²SCAN+rVV10": 1.26, "optB88-vdW": 1.03, "RPBE": 1.21, "range": "0.26 eV, 23% of their mean size (0.26 eV without RPBE)"}, "reaction_energy_eV": {"rev-vdW-DF2": 0.01, "r²SCAN+rVV10": 0.21, "optB88-vdW": 0.0, "RPBE": 0.25, "range": "0.25 eV, 213% of their mean size (0.21 eV without RPBE)", "signs": "too near zero to tell"}, "rates": {"about": "By transition-state theory, at kT/h over the highest in free energy of the top and the two sides, with no tunnelling, diffusion or count of equivalent paths. Where two fragments meet, a constant is per site, and is to be multiplied by both coverages. The adsorbate's atoms vibrate harmonically on a rigid slab, with imaginary modes and those under 50 cm⁻¹ raised to that, which understates the entropy of what is loosely bound.", "°C": [200, 300, 400], "forward": {"rev-vdW-DF2_zero_point_change_to_the_top_eV": -0.19, "rev-vdW-DF2_prefactor_over_the_top_at_300_°C_per_s": "4.4e+12", "log10_rate_constant_per_s": {"rev-vdW-DF2": [4.0, 5.6, 6.7], "r²SCAN+rVV10": [1.3, 3.3, 4.7], "optB88-vdW": [3.6, 5.2, 6.4], "RPBE": [1.7, 3.7, 5.0], "range": [2.7, 2.3, 2.0], "range_without_RPBE": [2.7, 2.3, 2.0]}}, "backward": {"rev-vdW-DF2_zero_point_change_to_the_top_eV": -0.09, "rev-vdW-DF2_prefactor_over_the_top_at_300_°C_per_s": "1.3e+13", "log10_rate_constant_per_s": {"rev-vdW-DF2": [3.5, 5.3, 6.5], "r²SCAN+rVV10": [2.9, 4.7, 6.0], "optB88-vdW": [3.0, 4.8, 6.1], "RPBE": [3.8, 5.5, 6.7], "range": [0.9, 0.8, 0.7], "range_without_RPBE": [0.6, 0.6, 0.5]}}}, "in_rev-vdW-DF2": {"apart": {"Mo(OH)Cl4*": "Mo to 2 Mo and 2 Si; Cl to 1 Mo (×2); Cl to 1 Si; O to 1 Si", "MoOCl4*": "Mo to 2 Mo and 1 Si; Cl to 1 Mo (×2); Cl to 1 Si; O to 1 Mo and 1 Si", "H*": "H to 3 Mo"}, "along_the_path": {"before": {"eV_against_the_top_on_the_structures_mesh": -0.82, "parting_O6–H7_Å": 0.98, "bonded": "Mo to 2 Mo and 1 Si; Cl to 1 Mo (×2); Cl to 1 Si; O to 1 Mo and 1 Si"}, "top": {"eV_against_the_top_on_the_structures_mesh": 0.0, "parting_O6–H7_Å": 1.35, "bonded": "Mo to 2 Mo and 2 Si; Cl to 1 Mo (×2); Cl to 1 Si; O to 1 Mo and 1 Si; H to 2 Mo"}, "after": {"eV_against_the_top_on_the_structures_mesh": -1.02, "parting_O6–H7_Å": 2.33, "bonded": "Mo to 2 Mo and 1 Si; Cl to 1 Mo (×2); Cl to 1 Si; O to 1 Mo and 1 Si; H to 3 Mo"}}, "at_the_top": {"bonds_to_the_slab_Å": {"Mo1–Mo(s)": [2.52, 3.22], "Mo1–Si(s)": [2.55, 3.14], "Cl2–Mo(s)": [2.49], "Cl3–Si(s)": [2.2], "Cl4–Mo(s)": [2.57], "O6–Si(s)": [1.78], "O6–Mo(s)": [2.22], "H7–Mo(s)": [2.08, 2.16]}, "own_bonds_Å": {"Mo1–Cl2": 2.53, "Mo1–Cl3": 2.62, "Mo1–Cl4": 2.44, "Mo1–Cl5": 2.35, "Mo1–O6": 2.25}, "bader_charge_e": -2.07, "bader_charges_e": {"Mo1": 1.24, "Cl2": -0.51, "Cl3": -0.65, "Cl4": -0.53, "Cl5": -0.5, "O6": -1.26, "H7": 0.13}, "work_function_eV": {"clean": 4.7, "with_it": 5.57}, "d_band_centre_of_the_bonded_atoms_when_clean_eV": -0.31, "largest_move_of_a_slab_atom_Å": 0.14, "wavenumbers_cm-1": "1419i 63 69 88 100 124 151 155 162 175 198 228 250 271 284 303 334 352 480 754 959", "structure_Å": "Mo1 0.00 0.00 1.70; Cl2 2.48 -0.41 1.93; Cl3 -2.53 -0.40 2.23; Cl4 -0.73 2.30 2.09; Cl5 0.11 -0.73 3.94; O6 0.15 -2.16 1.08; H7 -0.85 -2.61 0.30; Mo(s) -0.30 -0.85 -0.65; Mo(s) -1.10 2.13 -0.45; Si(s) -2.69 -0.02 0.08; Si(s) 1.29 1.36 -0.03; Mo(s) 2.93 -0.62 -0.51; Si(s) 1.39 -2.91 0.04; Mo(s) -0.72 -3.65 -1.58"}}, "run_times": ["a search for a fragment's poses with the learned potential PET-MAD (79 atoms): 682 s on 16 vCPUs (AMD EPYC).", "a search for a step's saddles with the learned potential PET-MAD (79 atoms): 1,267 s on 16 vCPUs (AMD EPYC).", "rev-vdW-DF2 search for a saddle and its ends in our DFT code, with the learned potential PET-MAD choosing the steps (79 atoms): 964 s on 16 vCPUs (AMD EPYC).", "rev-vdW-DF2 relaxation of a slab in our DFT code (72 atoms): 31 s on 16 vCPUs (AMD EPYC).", "rev-vdW-DF2 single point on a slab in our DFT code, with a search for lower electronic states, 3 runs (72 to 79 atoms): 15 to 486 s each on 16 vCPUs (AMD EPYC).", "r²SCAN+rVV10 single point on a slab in our DFT code, with a search for lower electronic states, 2 runs (72 to 79 atoms): 108 to 229 s each on 16 vCPUs (AMD EPYC).", "optB88-vdW single point on a slab in our DFT code, with a search for lower electronic states, 2 runs (72 to 79 atoms): 43 to 93 s each on 16 vCPUs (AMD EPYC).", "RPBE single point on a slab in our DFT code, with a search for lower electronic states, 2 runs (72 to 79 atoms): 35 to 51 s each on 16 vCPUs (AMD EPYC).", "searches for saddles and their ends with a learned potential, and not DFT (79 atoms): 19 s on one shared H100.", "rev-vdW-DF2 force constants of an adsorbate by finite differences in our DFT code, 2 runs (79 atoms): 435 to 466 s each on 16 vCPUs (AMD EPYC)."]}